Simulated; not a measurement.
{"formula": "La3MnAlS7", "space_group": "P6_3", "property": "thermal expansion", "method": {"name": "the quasi-harmonic approximation to first order (Grüneisen's relation), by finite displacements in r²SCAN", "program": "The DFT code for the forces and stresses, with our own scripts for the phonons and their sums", "known_error": "In our test of r²SCAN on 31 insulators without moments, mostly simple and all bonded in three dimensions, the mean coefficient near 300 K was typically 9% from the measured one, and nine in ten were within 20%, while the seven whose axes were compared, all uniaxial, were typically 1 × 10⁻⁶/K off along an axis and 4 at worst, which a crystal that expands more may exceed."}, "notes": ["The phonons are frozen waves at 2 special wavevectors, in supercells of up to 48 atoms, with the crystal pulled and pushed by up to 0.8%.", "The modes and the stiffness are kept as at 0 K, so above 300 K a real crystal's coefficient usually rises further than these do.", "The full quasi-harmonic approximation, which lets the crystal soften as it swells, tends to overshoot in insulators. Here the full approximation takes each frequency as a straight line in the strain. In our test on seven cubic crystals, a fifth to a third of its rise over the first-order value came from that simplification.", "The listed modes are at the volume of 0 K, and their Grüneisen parameters are for pressure from all sides. A single mode's is less sure than a group's, above all at a low frequency.", "Left out are defects, melting and other changes of phase, and any anharmonicity beyond the modes' shift with strain.", "The spins are held in their order of 0 K at every temperature, so the change of volume as that order is lost, as in Invar, is left out too, as is their heat capacity.", "Heat's excitation of an ion's low-lying d or f levels isn't calculated, so where such levels are unequally filled the axes can be far off.", "A mean coefficient is over the directions, and at one temperature unless a range is named. The bulk moduli are Reuss's bound. Those at 0 and 300 K are the static lattice's at those temperatures' volumes, so they have only the softening that comes from swelling. The modes are grouped by frequency, and their Grüneisen parameters are weighted by heat capacity. Those, the thermal pressures and any compliances are at the volume of 0 K with zero-point motion, and the mean coefficient is the thermal pressure over three times the modulus there.", "The remaining notes are on the crystal's structure and ground state.", "r²SCAN can choose the wrong magnetic order, or give one to a crystal that really has none."], "caution": "The crystal's structure or ground state is in some doubt; see the notes after the results.", "structure": {"cell": {"a": 10.261, "c": 6.064}, "sites": [["La", "6c", 0.1377, 0.3749, 0], ["Mn", "2a", 0, 0, 0.2813], ["Al", "2b", "1/3", "2/3", 0.4198], ["S", "2b", "1/3", "2/3", 0.7851], ["S", "6c", 0.0869, 0.2331, 0.5393], ["S", "6c", 0.1033, 0.5843, 0.2739]], "relaxed_in": "r²SCAN", "starting_structure": "a calculated one from the Materials Project"}, "values": {"mean_linear_expansion_at_300_K_1e-6_per_K": 10.7, "expansion_by_axis_at_300_K_1e-6_per_K": {"a": 11.0, "b": 11.0, "c": 10.1}, "thermal_pressure_by_axis_at_300_K_MPa_per_K": {"a": 2.1, "b": 2.1, "c": 1.7}, "compliances_at_0_K_per_TPa": {"S11 + S12": 12.3, "S13": -8.6, "S33": 27.1}, "mean_linear_expansion_by_temperature_1e-6_per_K": {"100 K": 6.9, "200 K": 9.9, "300 K": 10.7, "400 K": 11.1, "500 K": 11.3, "700 K": 11.4, "1000 K": 11.5, "1300 K": 11.6}, "mean_linear_expansion_from_300_to_1000_K_1e-6_per_K": 11.3, "fully_quasi_harmonic_expansion_at_300_K_1e-6_per_K": 11.4, "mean_gruneisen_parameter_at_300_K": 1.14, "mean_frequency_by_third_of_the_modes_cm-1": {"lowest": 92, "middle": 184, "highest": 314}, "gruneisen_parameter_by_third_of_the_modes": {"lowest": 1.3, "middle": 1.2, "highest": 1.0}, "part_of_mean_expansion_by_third_of_the_modes_1e-6_per_K": {"lowest": 4.2, "middle": 3.7, "highest": 2.8}, "thermal_pressure_at_300_K_MPa_per_K": 1.9, "zero_point_swelling_percent_of_volume": 0.46, "volume_at_300_K_Å3_per_atom": 23.3, "density_at_300_K_g_per_cm3": 4.29, "static_bulk_modulus_GPa": 60, "bulk_modulus_at_0_K_GPa": 58, "bulk_modulus_at_300_K_GPa": 56, "heat_capacity_at_constant_pressure_at_300_K_J_per_K_mol_atoms": 23.1, "specific_heat_at_300_K_J_per_g_K": 0.383, "calculated_wavevectors": [{"at": "M", "percent_of_zone": 50.0, "modes_as_cm-1_and_gruneisen_parameter": [[44, -0.1], [45, 0.8], [49, 0.8], [51, 1.1], [66, 0.6], [70, 0.8], [73, 1.5], [76, 1.7], [79, 0.6], [81, 1.4], [83, 1.1], [86, 0.7], [88, 1.9], [91, 1.3], [95, 1.7], [102, 1.4], [106, 1.6], [106, 0.8], [118, 1.6], [121, 1.3], [131, 1.2], [135, 1.0], [137, 0.9], [143, 1.3], [143, 1.4], [149, 1.1], [151, 1.2], [155, 0.6], [160, 0.6], [164, 0.8], [168, 0.8], [169, 0.4], [179, 0.58], [180, 1.16], [182, 1.23], [187, 1.31], [188, 1.5], [193, 1.1], [194, 1.18], [197, 1.47], [197, 1.5], [202, 2.22], [203, 0.91], [210, 1.11], [212, 1.09], [216, 0.75], [218, 0.94], [219, 1.41], [220, 1.21], [226, 1.57], [230, 1.35], [240, 1.07], [244, 1.48], [246, 1.56], [256, 0.53], [259, 0.57], [264, 1.28], [266, 0.87], [266, 0.96], [270, 1.19], [286, 1.14], [288, 1.04], [292, 1.17], [297, 1.21], [351, 0.64], [352, 0.63], [422, 0.64], [434, 0.62], [439, 0.61], [443, 0.61], [475, 1.1], [476, 1.09]]}, {"at": "L", "percent_of_zone": 50.0, "modes_as_cm-1_and_gruneisen_parameter": [[54, 1.9], [54, 1.9], [60, 1.2], [60, 1.2], [68, 1.5], [68, 1.5], [74, 1.6], [74, 1.6], [82, 1.7], [82, 1.7], [85, 1.5], [85, 1.5], [94, 1.2], [94, 1.2], [105, 1.6], [105, 1.6], [111, 1.3], [111, 1.3], [125, 1.0], [125, 1.0], [131, 0.9], [131, 0.9], [139, 1.3], [139, 1.3], [147, 1.2], [147, 1.2], [149, 1.4], [149, 1.4], [165, 1.4], [165, 1.4], [172, 1.19], [172, 1.19], [178, 1.16], [178, 1.16], [180, 0.93], [180, 0.93], [186, 1.17], [186, 1.17], [192, 1.47], [192, 1.47], [200, 0.99], [200, 0.99], [207, 0.85], [207, 0.85], [213, 0.97], [213, 0.97], [217, 2.0], [217, 2.0], [223, 0.97], [223, 0.97], [232, 1.04], [232, 1.04], [249, 1.12], [249, 1.12], [253, 0.98], [253, 0.98], [258, 0.83], [258, 0.83], [273, 1.04], [273, 1.04], [280, 1.2], [280, 1.2], [286, 1.15], [286, 1.15], [357, 0.64], [357, 0.64], [429, 0.62], [429, 0.62], [430, 0.62], [430, 0.62], [489, 1.02], [489, 1.02]]}]}, "ground_state": {"method": "r²SCAN", "program": "dft", "energy_above_hull_meV_per_atom": 0, "magnetic_order": "antiferromagnetic"}, "notes_on_the_results": {"notes": ["As a check, a set that samples the zone more coarsely (one special wavevector, in a supercell of 96 atoms) gives a mean coefficient of 10.9 × 10⁻⁶/K and a mean Grüneisen parameter of 1.16, both at 300 K. Along an axis the two sets' coefficients differ by up to 2.3 × 10⁻⁶/K. Both sets were chosen by the learned potential PET-OMat, which gives 11.7 × 10⁻⁶/K for the mean coefficient at 300 K, on a structure that the potential relaxed and DFT didn't.", "In the coarser set of wavevectors, the Grüneisen parameters of the groups of modes differ by up to 0.03, and their mean frequencies by up to 1%.", "Modes with a negative Grüneisen parameter cancel under 1% of what the rest adds to the mean coefficient. In the coarser set that share is 0%.", "In DFT the crystal has no imaginary mode at the wavevectors that were calculated for these numbers, near the volume that zero-point motion gives it. It is stable throughout the zone in the learned potential PET-OMat, on a structure that the potential relaxed and DFT didn't.", "A separate calculation of its harmonic spectrum, by frozen waves, found no imaginary mode at its own wavevectors.", "The remaining notes are on the crystal's structure and ground state.", "Without a U, the gap in r²SCAN of a compound with moments on an open d shell can be several times too narrow."]}, "run_times": {"this_property": ["The learned potential PET-OMat, relaxation, and quasi-harmonic phonons in supercells (24-atom unit cell): 4.1 min on 4 vCPUs (AMD EPYC).", "r²SCAN single point, 368 runs (spin-polarised): from 24 s (24 atoms, 45 k-points, 526 eV cutoff) to 9.5 min (96 atoms, 12 k-points, 526 eV cutoff) on 16 vCPUs, summing to 17 h.", "Together these used 270 vCPU-hours."]}}